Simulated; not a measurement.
{"formula": "BaMoO4", "space_group": "I4_1/a", "property": "infrared spectrum", "method": {"name": "r²SCAN, from the harmonic vibrations at Γ and the Born charges", "program": "dft", "known_error": "In our tests of r²SCAN on 200 measured infrared and Raman lines of 41 crystals, half of the frequencies were within 1.6% and nine in ten within 7%, soft ones worst, but no intensity was compared with a measurement."}, "notes": ["By symmetry, the optical modes are 3Ag + 5Bg + 5Eg, seen in Raman spectra alone; 4Au + 4Eu, seen in infrared spectra alone; and 3Bu, seen in neither.", "The lines are at their harmonic, transverse frequencies. Stability away from Γ wasn't calculated. Only some are described one by one, mostly the strongest. Intensities are areas, averaged over directions and for a mole of the formula as it's written. A relative one has the largest as 100, and is null where symmetry forbids the line. Brackets give the direction of the field that is absorbed. Only the main shares of the kinetic energy are given. A line with no motion named may still stretch bonds.", "The remaining notes are on the crystal's structure and ground state.", "In a wide-gap oxide of Ti, V, Nb, Ta, Mo or W, the gap in r²SCAN is typically 0 to 15% below the measured edge of absorption, by our tests."], "caution": "The crystal's structure or ground state is in some doubt; see the notes after the results.", "values": {"infrared_active_lines": 8, "strongest_line_cm-1": 814, "its_intensity_km_per_mol": 2200, "total_intensity_km_per_mol": 3896, "highest_polar_longitudinal_frequency_cm-1": 912, "lines": [{"frequency_cm-1": 77, "symmetry": "Bg", "relative_intensity": null, "raman_active": true, "kinetic_energy": "Mo 53%, Ba 25%, O 22%", "motion": "shifts MoO₄ groups"}, {"frequency_cm-1": 99, "symmetry": "Eu (⊥ c)", "relative_intensity": 7, "raman_active": false, "kinetic_energy": "O 65%, Ba 27%"}, {"frequency_cm-1": 126, "symmetry": "Au (∥ c)", "relative_intensity": 4, "raman_active": false, "kinetic_energy": "Ba 53%, Mo 32%, O 15%"}, {"frequency_cm-1": 143, "symmetry": "Eu (⊥ c)", "relative_intensity": 6, "raman_active": false, "kinetic_energy": "O 53%, Ba 27%, Mo 20%"}, {"frequency_cm-1": 282, "symmetry": "Au (∥ c)", "relative_intensity": 4, "raman_active": false, "kinetic_energy": "O 86%", "motion": "bends MoO₄ groups"}, {"frequency_cm-1": 318, "symmetry": "Eu (⊥ c)", "relative_intensity": 6, "raman_active": false, "kinetic_energy": "O 82%, Mo 18%", "motion": "bends MoO₄ groups"}, {"frequency_cm-1": 371, "symmetry": "Au (∥ c)", "relative_intensity": 2, "raman_active": false, "kinetic_energy": "O 97%", "motion": "bends MoO₄ groups"}, {"frequency_cm-1": 803, "symmetry": "Au (∥ c)", "relative_intensity": 48, "raman_active": false, "kinetic_energy": "O 81%, Mo 19%", "motion": "stretches Mo–O antisymmetrically"}, {"frequency_cm-1": 814, "symmetry": "Eu (⊥ c)", "relative_intensity": 100, "raman_active": false, "kinetic_energy": "O 78%, Mo 22%", "motion": "stretches Mo–O antisymmetrically"}, {"frequency_cm-1": 907, "symmetry": "Ag", "relative_intensity": null, "raman_active": true, "kinetic_energy": "O 100%", "motion": "stretches Mo–O symmetrically"}], "all_absorbing_lines_cm-1": [99, 126, 143, 282, 318, 371, 803, 814], "their_relative_intensities": [7, 4, 6, 4, 6, 2, 48, 100]}, "structure": {"origin_choice": 2, "cell": {"a": 5.615, "c": 12.761}, "sites": [["Ba", "4a", 0, 0.25, 0.125], ["Mo", "4b", 0, 0.25, 0.625], ["O", "16f", 0.1209, 0.0177, 0.7025]], "relaxed_in": "r²SCAN", "starting_structure": "a measured one from the Crystallography Open Database"}, "measured": ["The measured highest Raman-active phonon that isn't an LO mode is 892 cm⁻¹, by Raman scattering, on a single crystal (Frank et al., Crystals, 2019).", "A measured frequency includes anharmonicity, which a harmonic one leaves out, and a mode that the measurement doesn't see can lie higher."], "ground_state": {"method": "r²SCAN", "program": "dft", "energy_above_hull_meV_per_atom": 0, "magnetic_order": "none"}, "notes_on_the_results": {"notes": ["The Born charges, as means over directions and each element's atoms, are 3.04 for Ba, 4.05 for Mo and −1.77 for O.", "The remaining notes are on the crystal's structure and ground state.", "Learned potentials relaxed some other structures of this formula and put them higher, and DFT didn't calculate them, so one may still be lower."]}, "run_times": {"this_property": ["r²SCAN DFPT Γ-point phonons, permittivity and Born charges with their ground state (12 atoms, 4×4×4 k-mesh): 2.4 min on 16 vCPUs (Intel Xeon)."]}}